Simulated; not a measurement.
{"formula": "CsSO3F", "space_group": "P2_1/c", "property": "relaxed structure and formation energy", "method": {"name": "r²SCAN", "program": "dft", "known_error": "On oxides and halides in our tests, it missed measured formation enthalpies by 0.07 eV per atom and volumes by 1% on average. Its competing phases and elements may have used one too. Put on one zero, their energies agreed within 0.13 meV per atom in nine of ten, but about one magnetic run in fifty ended in another state."}, "notes": ["The hull is built from a list of measured and predicted phases of these elements, in the same method. Most of those were relaxed by a learned potential and then loosely by DFT, which in a few left the potential's cell as it was.", "A label such as O1 counts that element's sites, in the structure's order.", "Our list of phases has no other structure of this formula, so none was compared.", "The gap in r²SCAN is typically 20 to 30% too narrow, by our tests."], "caution": "Some of these results are doubtful; see the notes after them.", "values": {"formation_energy_eV_per_atom": -1.993, "energy_above_hull_meV_per_atom": 0, "cohesive_energy_eV_per_atom": 4.17, "band_gap_eV": 6.28, "gap_is_direct": true, "least_direct_gap_eV": 6.28, "density_g_per_cm3": 3.43, "volume_Å3_per_atom": 18.71, "magnetic_order": "none", "dimensions_of_bonding": 3, "is_polar": false, "nearest_neighbours_Å": {"S–O": 1.44, "S–F": 1.62, "Cs–O": 3.13}, "neighbours": {"Cs": "9 O at 3.13 to 3.45 Å and 3 F (1 at 3.35, 1 at 3.39 and 1 at 3.53 Å)", "S": "3 O (2 at 1.44 and 1 at 1.45 Å) and 1 F at 1.62 Å", "O1": "1 S at 1.44 Å and 3 Cs (1 at 3.18, 1 at 3.32 and 1 at 3.45 Å)", "O2": "1 S at 1.44 Å and 3 Cs (1 at 3.13, 1 at 3.20 and 1 at 3.21 Å)", "O3": "1 S at 1.45 Å and 3 Cs (1 at 3.14, 1 at 3.20 and 1 at 3.35 Å)", "F": "1 S at 1.62 Å and 3 Cs (1 at 3.35, 1 at 3.39 and 1 at 3.53 Å)"}, "shortest_distances_of_other_pairs_Å": {"Cs–S": 3.8}, "lowest_mixture_of_other_formulas": [{"formula": "Cs2S2O7", "space_group": "P-1", "share_of_atoms": 0.611, "formation_energy_eV_per_atom": -1.809, "structure_is_by_analogy": true}, {"formula": "SO2F2", "space_group": "P4_12_12", "share_of_atoms": 0.278, "formation_energy_eV_per_atom": -1.636, "structure_is_from": "the Materials Project"}, {"formula": "CsF", "space_group": "Fm-3m", "share_of_atoms": 0.111, "formation_energy_eV_per_atom": -2.856, "structure_is_from": "the Materials Project"}], "energy_above_that_mixture_meV_per_atom": -116}, "structure": {"cell": {"a": 7.935, "b": 7.89, "c": 8.14, "beta": 118.2}, "sites": [["Cs", "4e", 0.2358, 0.1096, 0.2419], ["S", "4e", 0.2383, 0.5915, 0.2326], ["O", "4e", 0.0967, 0.7127, 0.1144], ["O", "4e", 0.1855, 0.0094, 0.8492], ["O", "4e", 0.336, 0.4997, 0.149], ["F", "4e", 0.4064, 0.7123, 0.3817]], "relaxed_in": "r²SCAN", "before_relaxation": {"source": "a calculated one from the Materials Project", "space_group": "P2_1/c", "cell": {"a": 7.908, "b": 8.284, "c": 8.213, "beta": 114.16}, "sites": [["Cs", "4e", 0.2236, 0.1209, 0.2183], ["S", "4e", 0.2422, 0.6169, 0.2135], ["O", "4e", 0.1061, 0.7443, 0.139], ["O", "4e", 0.194, 0.0026, 0.8177], ["O", "4e", 0.3262, 0.5534, 0.0993], ["F", "4e", 0.4185, 0.7143, 0.3656]]}}, "notes_on_the_results": {"notes": ["DFT reaches this structure both by itself and after a learned potential has taken the relaxation's first steps. No distortion of lower symmetry was looked for, except any that an order of spins or orbitals brings, so the crystal may be unstable against one.", "The crystal's relaxation moved far from the starting structure.", "The formation energy is relative to bcc Cs, orthorhombic S₈, O₂ molecules and F₂ molecules.", "No moments survive from a start with parallel spins.", "The band gap is direct, at Γ. The valence bands are as high at a point near k = (0, 0.25, 0), to within 0.01 eV. Here k is in the reciprocal axes of the conventional cell."]}, "run_times": {"relaxation_and_ground_state": ["r²SCAN single point, 3 runs (24 atoms): from 8 s (3×3×3 k-mesh, spin-polarised) to 13 s (90 k-points) on 16 vCPUs (AMD EPYC), summing to 33 s.", "r²SCAN relaxation, 3 runs (24 atoms): from 6 s (16 k-points, 2 steps) to 13 s (16 k-points, 7 steps) on 16 vCPUs (AMD EPYC), summing to 32 s.", "r²SCAN single point with band energies, 2 runs (24 atoms, 3×3×3 k-mesh): 8 s (bands at 14 k-points) and 21 s (bands at 74 k-points) on 16 vCPUs (AMD EPYC).", "Together these used 25 vCPU-minutes."]}}